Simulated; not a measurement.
{"material": "amorphous Zr₉₁Ta₉ oxide", "family": "optical oxide films and glasses", "design": {"base": "Zr", "second": "Ta", "second_percent": 9, "third": null, "third_percent": 0, "fourth": null, "fourth_percent": 0}, "nominal_atomic_percent": {"O": 67.16, "Ta": 2.96, "Zr": 29.89}, "method": "The learned potential PET-MAD-S 1.6 cooled 6 melts of about 99 atoms (starting temperature 3400 to 3800 K) at 75 to 750 K/ps, with its pressure corrected to DFT's, to 45% of their starting temperature, and then to 300 K in a few ps. r²SCAN+rVV10 then relaxed each glass's atoms and volume at 0 K. Springs kept the hot anions from pairing. So fast a quench leaves more disorder than a real glass has, and the composition may really crystallise or unmix. VASP then calculated the cells in r²SCAN+rVV10 at one k-point, without spin. A cell counts as relaxed if no force is over 0.15 eV/Å. A learned potential proposes how the ions follow a strain or a field, and directions in which it slides are pinned. That can leave one cell's modulus a fifth too high. The moduli are Voigt's averages, an upper bound. Neighbours are counted within 1.32 times the cation's usual distance to its three nearest anions, and their means are over the cations. The mean bond length averages each kind of bond's median. The formation energy is from the elements' crystals and molecules, whose runs had their own cutoff and k-meshes, with no correction. The electrons' responses are plain r²SCAN's. The spectrum is of independent electrons on a finer mesh, with the empty bands raised by HSE06's shift. Tauc's line is fitted where α is 30,000 to 200,000 per cm, and no gap is given where it ends well below the cells' lowest transitions. The index is at 633 nm, from ε∞ in a finite field, with that spectrum's dispersion.", "check_against_measurements": {"summary": "Against measurements on dense films and bulk glasses of oxides and oxynitrides, this method's mean error, and its root-mean-square error in a change, were: density 1% low and 5% (45 cases); Young's modulus 18% low and 21% (29 cases); index 1% high and 3% (34 cases); dielectric constant κ 3% low and 37% (76 cases); Tauc gap 13% low and 23% (31 cases, and 1 with no value). Over amorphous materials of all sorts, they were 1% high and 2% for 50 bond lengths, and 1% high and 13% for 53 coordination numbers. No formation energy or thermal conductivity was compared.", "properties": {"density": {"bar": "met", "least_change_taken_as_resolved": "12%"}, "Young's modulus": {"bar": "missed, with an error in a change of 21% (23% among films), against a bar of 11% and 64% for predicting no change", "least_change_taken_as_resolved": "26%"}, "refractive index": {"bar": "missed, with an error in a change of 4.1% among films, against a bar of 3.5% and 19% for predicting no change", "least_change_taken_as_resolved": "7%"}, "dielectric constant κ": {"bar": "missed, with an error in a change of 37% (45% among films), against a bar of 15% and 90% for predicting no change", "least_change_taken_as_resolved": "57%"}, "Tauc gap": {"bar": "missed, with an error in a change of 23%, against a bar of 9% and 39% for predicting no change", "least_change_taken_as_resolved": "26%"}, "mean bond length": {"bar": "missed, with an error in a change of 2.7% among films, against a bar of 2% and 22% for predicting no change", "least_change_taken_as_resolved": "4%"}, "mean coordination number": {"bar": "missed, with an error in a change of 13% (15% among films), against a bar of 10% and 69% for predicting no change", "least_change_taken_as_resolved": "17%"}}}, "known_limit": "In the comparison with measurements, five of nine films with much La or Zr had a calculated κ of 1.6 to 1.8 times the measured one, though two of LaLuO₃ had a third too little. So a rise in κ that comes from adding either may not be real.", "density_g_per_cm3": {"mean": 5.858, "standard_error": 0.048, "cells": 6}, "youngs_modulus_gpa": {"mean": 138.697, "standard_error": 1.932, "cells": 6}, "refractive_index": {"mean": 2.216, "standard_error": 0.01, "cells": 4}, "static_dielectric_constant": {"mean": 26.533, "standard_error": 2.03, "cells": 4}, "tauc_gap_ev": {"mean": 5.001, "standard_error": 0.045, "cells": 4}, "mean_coordination": {"mean": 6.579, "standard_error": 0.048, "cells": 6}, "mean_bond_length_angstrom": {"mean": 2.128, "standard_error": 0.002, "cells": 6}, "formation_energy_ev_per_atom": {"mean": -3.602, "standard_error": 0.011, "cells": 6}, "reuss_lower_bound_on_youngs_modulus_gpa": 118.196, "neighbours": {"O": {"Ta": {"number": 0.263, "median_distance_angstrom": 1.976}, "Zr": {"number": 2.952, "median_distance_angstrom": 2.142}}, "Ta": {"O": {"number": 5.833, "median_distance_angstrom": 1.976}}, "Zr": {"O": {"number": 6.655, "median_distance_angstrom": 2.142}}}, "spectrum": {"note": "Near and below the gap it includes the defect states that so fast a quench leaves.", "photon_energy_ev": [4.0, 4.5, 5.0, 5.5, 6.0, 6.5, 7.0, 7.5, 8.0], "epsilon_2": [0.0, 0.0, 0.038, 0.511, 1.874, 3.86, 5.434, 6.097, 6.249]}, "notes_on_the_results": {"remarks": ["2 of the 6 melts showed Bragg peaks at first, and ended amorphous only when cooled again, faster.", "HSE06's highest filled and lowest empty levels at Γ, which may be a defect's, lie 4.86, 4.97, 4.73, 5.03 eV apart in the cells. It puts the six levels on each side of the gap 1.12 eV further apart, on average, than r²SCAN does.", "Tauc's line is fitted to the cells' mean r²SCAN spectrum of independent electrons, raised by that much, where α is 30,000 to 200,000 cm⁻¹. α first reaches 10,000 cm⁻¹ at 5.15 eV and 100,000 cm⁻¹ at 5.75 eV.", "The cells' own indices are 2.241, 2.215, 2.216, 2.194, and those cells' mean density is 5.914 g/cm³."]}, "run_times": ["melt and quench on the learned potential PET-MAD-S 1.6 (with VASP's single points, to correct its pressure), 6 runs (97 to 101 atoms): 7,078 to 13,055 s each on 4 vCPUs (AMD EPYC).", "r²SCAN+rVV10 relaxation in VASP, 6 runs (97 to 101 atoms): 347 to 801 s each on 16 vCPUs (AMD EPYC).", "r²SCAN response to a field in VASP, 4 runs (97 to 101 atoms): 1,523 to 2,778 s each on 16 vCPUs (AMD EPYC, Intel Xeon).", "r²SCAN+rVV10 force constants in VASP, 4 runs (97 to 101 atoms): 489 to 729 s each on 16 vCPUs (AMD EPYC, Intel Xeon).", "r²SCAN+rVV10 elastic constants in VASP, 6 runs (97 to 101 atoms): 647 to 1,115 s each on 16 vCPUs (AMD EPYC, Intel Xeon).", "HSE06 levels in VASP, 4 runs (97 to 101 atoms): 182 to 257 s each on 16 vCPUs (AMD EPYC, Intel Xeon).", "r²SCAN optical spectrum in VASP, 4 runs (97 to 101 atoms): 558 to 719 s each on 16 vCPUs (AMD EPYC, Intel Xeon)."]}